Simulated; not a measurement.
{"formula": "Ga4As3P", "space_group": "P-43m", "property": "point defect", "of": {"defect": "Mg on Ga's site"}, "method": {"name": "DD-RSH-CAM supercell at one k-point, with the atoms held where r²SCAN left them after a search in PBEsol, and corrected for its size", "program": "VASP 6.6.1, with our DFT code for the band gap and the permittivities, and pydefect 0.10.1 for the correction", "known_error": "Four deep acceptors' levels were 0.4 to 1.2 eV deeper than measured."}, "notes": ["Charges from +1 to −1 were calculated, in a supercell of 48 atoms whose images lie 9.7 Å apart. There, at one mean-value k-point, away from Γ, VASP relaxed eight defect structures with PBEsol, and then, with r²SCAN, the best at each charge that the defect held. A relaxation stops, often at its first step in the second functional, once it is predicted to gain under 4 meV more in the first or 8 meV in the second, and that gain is counted. One that runs out of steps may have up to 50 meV left. The size correction (after Kumagai and Oba) uses a static permittivity of 12.9.", "Only the nearest neighbours are listed, so longer bonds may be left out.", "A shallow level's depth isn't the hybrid's own, since the model takes its mass and permittivity from the study in r²SCAN.", "The remaining notes are on the crystal's structure and ground state.", "The gap in r²SCAN is typically 20 to 30% too narrow, by our tests."], "structure": {"cell": {"a": 5.611}, "sites": [["Ga", "4e", 0.2457, 0.2457, 0.2457], ["As", "3c", 0, 0.5, 0.5], ["P", "1a", 0, 0, 0]], "relaxed_in": "r²SCAN", "starting_structure": "an ordered model of a disordered alloy, made by putting other elements into a structure from the Materials Project or the Crystallography Open Database and relaxing it with the learned potential PET-OMat"}, "values": {"host_band_gap_eV": 1.82, "stable_charges": [0, -1], "transition_levels": [{"charges": "0/-1", "above_valence_band_eV": 0.04, "below_conduction_band_eV": 1.78, "kind": "shallow acceptor"}]}, "ground_state": {"method": "r²SCAN", "program": "our DFT code", "energy_above_hull_meV_per_atom": 5, "magnetic_order": "none"}, "notes_on_the_results": {"notes": ["VASP then ran DD-RSH-CAM on three of the defect's structures and on the perfect cell, with the atoms held. Those are the states that were stable in r²SCAN or might become so, and the hybrid hasn't tested any other charge. The valence-band top is the perfect cell's highest level, moved by r²SCAN's step from its k-point to the true top, and the gap of 1.8 eV is DD-RSH-CAM's by our DFT code. DD-RSH-CAM's share of exact exchange falls from 100% at short range to 9% at long range, which is the inverse of the crystal's electronic permittivity, and is half way between at 0.4 Å.", "As the Fermi level rises through the gap, the defect's charge goes from 0 to −1. (0/−1) is shallow: no deeper state of its hole was found, and a hydrogen-like model with a calculated band mass of 0.45 free-electron masses binds it by roughly 0.037 eV. No positive state was found to be stable in the gap.", "Counting from the valence-band top, the study from r²SCAN's energies, in HSE06's gap of 1.7 eV, has (0/−1) shallow, about 0.037 eV from the valence-band top by a hydrogen-like model.", "At a charge of −1, it has 1 P at 2.47 Å and 3 As at 2.52 Å, where Ga had 1 P at 2.39 Å and 3 As at 2.44 Å."]}, "run_times": {"this_property": ["Our DFT code, r²SCAN DFPT permittivity and Born charges with their ground state (8 atoms, 128 k-points, 432-point k-mesh for the density and further k-points of its own for the field's response): 2.8 min on 4 vCPUs (AMD EPYC).", "Our DFT code, RPA@r²SCAN dielectric matrix at one q-point with its ground state (8 atoms, 4 k-points, 737 empty bands, 150 eV screening cutoff): 5 s on 16 vCPUs (AMD EPYC).", "Our DFT code, DD-RSH-CAM single point (8 atoms, 5×5×5 k-mesh): 23 s on 16 vCPUs (AMD EPYC).", "Our DFT code, DD-RSH-CAM's screened stand-in single point with band energies (8 atoms, 5×5×5 k-mesh, bands at 2 k-points): 46 s on 16 vCPUs (AMD EPYC).", "Our DFT code, r²SCAN single point (8 atoms, 54 k-points): 6 s on 4 vCPUs (AMD EPYC).", "Our DFT code, HSE06 single point with band energies (8 atoms, 5×5×5 k-mesh, bands at 2 k-points): 35 s on 16 vCPUs (AMD EPYC).", "Our DFT code, r²SCAN single point with band energies (8 atoms, 5×5×5 k-mesh, bands at 4 k-points): 7 s on 4 vCPUs (AMD EPYC).", "Our DFT code, r²SCAN DFPT Γ-point phonons, permittivity and Born charges with their ground state (8 atoms, 128 k-points, 432-point k-mesh for the density and further k-points of its own for the field's response): 66 s on 16 vCPUs (AMD EPYC).", "pydefect, finite-size charge corrections, 8 runs: 2 to 3 s each on 4 vCPUs, summing to 17 s.", "Its runs, timed or not, include those on the perfect crystal, and the semilocal search for the defect's structures."]}}